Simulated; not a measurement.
{"step": "a step that breaks H254–H255 and forms Si109–H255 and Si186–H254, which the search gave in place of the N vacancy + H₂ → 2 H on its cations, in a cell of charge +1", "site": "a vacancy of N", "place": "0.1 Å into the Si from interface 1, Si(001) under Si₃N₄", "stack": "Si₃N₄ on Si(001)", "model": "The clean cell has 253 atoms and is 11.5 × 11.5 Å in the plane. It repeats 19 Å of Si and 10 Å of amorphous Si₃N₄, with no vacuum. In the plane the Si has r²SCAN's lattice constant (a = 5.444 Å). The film is one small network of about 2.9 g/cm³, which stands in for the glass. 12% of its atoms are H, which its band edges and permittivity leave out. The channel's atoms with one, two and three bonds to N number 1, 6 and 2 at interface 1, and 2, 5 and 3 at interface 2. The cell has one twofold N atom and one fourfold N atom. The cell is one of 48 networks that were annealed by switching bonds under a model of springs, with 18 H atoms on chosen sorts of site. The learned potential PET-MAD relaxed the lowest, and r²SCAN chose among eight for a low energy, a clean gap, a small field in the channel and a usual density. The cell was aged until 47 anneals and pushes with PET-MAD proposed nothing that r²SCAN put 0.01 eV lower. r²SCAN then relaxed its atoms and its period. A real interface has many local structures, and this is only one.", "method": "Plane-wave PAW DFT in our DFT code, with waves that fade out about a cutoff of 510 eV and end at 561, the one k-point (¼, ¼, ¼) and 0.01 eV of Gaussian smearing. A model of springs sketched routes for this step, with its possible partners and the sides from which they meet. PET-MAD and another learned potential followed those, and proposed 4 routes. The meta-GGA r²SCAN took a single point at each one's top, and relaxed the ends of each, with all atoms free in a fixed lattice. It ran a climbing-image nudged elastic band of five inner images on 1 of them. The screened hybrid HSE06 then relaxed that route's ends and band again. The values in the double range-separated hybrid HISS are single points on HSE06's structures. A charge's periodic images are removed by this study's own solution of Komsa and Pasquarello's model for layered dielectrics. A band edge is the bulk's in the same functional, lined up by the potential in its layer. Every functional's start, top and end were solved with a search for lower electronic states. This is one step at one site of one model, and another mechanism can be lower. The energies have no vibrations, tunnelling or temperature.", "known_errors": "Against 10 measured activation energies of H₂'s reaction with dangling bonds and of the H's loss, with zero-point terms, HSE06 was 0.35 eV off on average (16% of their size). That missed our marks, but beat predicting no change between like cases. The others' mean misses were: HISS 0.36 eV (17%), r²SCAN 0.39 eV (18%). At the Si and Ge of a channel, its barriers counted from H₂ in the gas were on average 0.33 eV too low (21%), and its energies to free an H atom 0.48 eV too high (18%). Some of the measured barriers count from H₂ dissolved in the oxide, which could move that first error by 0.1 eV (6%) either way. Those are all in Si, SiGe, SiC or SiO₂, and no other material's, passivant's or step's energy was checked. In 162 cases drawn at random, a wider search from another seed found a top over 0.1 eV lower in r²SCAN for 11, by up to 1.05 eV (65% of its barrier). In 124 cases, VASP's r²SCAN barrier on the same structures differed by 0.01 eV on average (0.9%).", "notes": ["The path was begun for the named step, so a more direct one between these ends can be much lower.", "In HSE06 and r²SCAN the step between the relaxed ends differs from its name, as Si112–H254 is parted at both ends."], "conventions": "The reaction energy is the end's less the start's. Each is this route's own local minimum, with the reactants or the products side by side, and their lowest form can lie well under it. Atoms keep their numbers in the clean stack, but for added ones and the site's own H, which follow those, and z runs across the layers. Each near atom is given in one periodic image, so a bond may cross the cell's edge. An IAO charge is an atom's charge in our DFT code's intrinsic atomic orbitals. This thin cell's gap is wider than the bulk's, so it can hold a carrier on atoms that it would leave in a thick layer.", "bonds_in_HSE06": {"broken": ["H254–H255"], "formed": ["Si109–H255", "Si186–H254"]}, "barrier_eV": {"HSE06": 0.33, "HISS": 0.37, "r²SCAN": 0.4}, "reverse_barrier_eV": {"HSE06": 2.29, "HISS": 2.53, "r²SCAN": 2.26}, "reaction_energy_eV": {"HSE06": -1.96, "HISS": -2.16, "r²SCAN": -1.86}, "agreement_of_the_functionals": {"spread_of_the_barrier": "0.07 eV, or 21% of HSE06's barrier", "all_give_the_reaction_energy_one_sign": true}, "paths": {"HSE06": {"distance_along_it_angstrom": [0.0, 0.31, 1.61, 3.14, 4.65, 6.25, 7.88], "uncorrected_energy_eV": [0.0, 0.02, 0.07, 0.04, 0.32, -1.37, -1.96], "lengths_angstrom": {"Si109–H255": [4.37, 4.54, 3.84, 2.98, 1.86, 1.48, 1.54], "Si112–H254": [2.71, 2.59, 2.41, 2.59, 2.21, 1.54, 2.56], "Si186–H254": [3.51, 3.49, 2.9, 2.78, 2.6, 2.33, 1.51], "H254–H255": [0.75, 0.74, 0.75, 0.75, 0.8, 1.79, 2.29]}}, "r²SCAN": {"distance_along_it_angstrom": [0.0, 1.13, 2.32, 3.23, 4.34, 5.93, 7.55], "uncorrected_energy_eV": [0.0, 0.07, 0.03, 0.12, 0.39, -1.23, -1.86], "lengths_angstrom": {"Si109–H255": [4.34, 3.89, 3.4, 2.77, 1.92, 1.48, 1.55], "Si112–H254": [2.72, 2.44, 2.55, 2.53, 2.19, 1.56, 2.55], "Si186–H254": [3.52, 2.97, 2.72, 2.76, 2.62, 2.25, 1.5], "H254–H255": [0.74, 0.74, 0.75, 0.75, 0.8, 1.81, 2.3]}}}, "hydrogen's_vibrations_in_r²SCAN": {"moving_atoms_with_all_others_held": ["H254", "H255"], "harmonic_modes_per_cm": {"start": [235, 380, 405, 483, 518, 4356], "top": ["337i", 456, 578, 665, 873, 3246], "end": [630, 755, 862, 927, 1651, 2047]}, "zero_point_energy_to_add_eV": {"barrier": {"H": -0.035, "D": -0.025}, "reverse_barrier": {"H": -0.065, "D": -0.046}, "reaction_energy": {"H": 0.031, "D": 0.022}}}, "rates": {"about": "Estimates as (kT/h) exp(−barrier/kT), with any zero-point term above, and with no entropy or tunnelling. They are for atoms that already lie as at that end, so the supply of a reactant isn't in them. A barrier under 0.15 eV has none, nor has a path with no top between its ends, or an end that is held or that lies over a dip. The isotope ratio is from the harmonic partition functions of the modes above. An error of 0.1 eV is a factor of 18 at 125 °C, and of 6 at 400 °C.", "forward at 125 °C": {"log10_per_second": {"HSE06": 9.2, "HISS": 8.7, "r²SCAN": 8.3}, "spread_in_decades": 0.9, "rate_over_that_with_D_for_every_moving_H": 2.1}, "forward at 400 °C": {"log10_per_second": {"HSE06": 10.9, "HISS": 10.6, "r²SCAN": 10.4}, "spread_in_decades": 0.5, "rate_over_that_with_D_for_every_moving_H": 1.8}, "reverse at 125 °C": {"log10_per_second": {"HSE06": -15.2, "HISS": -18.3, "r²SCAN": -14.9}, "spread_in_decades": 3.4, "rate_over_that_with_D_for_every_moving_H": 1.6}, "reverse at 400 °C": {"log10_per_second": {"HSE06": -3.5, "HISS": -5.3, "r²SCAN": -3.3}, "spread_in_decades": 2.0, "rate_over_that_with_D_for_every_moving_H": 1.3}}, "electrons_in_HSE06": {"gap of Si, eV": 1.13, "start": {"iao_charges": {"H254": -0.01, "H255": 0.01, "Si186": 1.16, "Si112": 0.32, "Si109": 0.67}, "localised orbitals over the valence edge of Si": [{"eV": 0.66, "spin": "both", "filling": 0.0, "largest_shares": {"Si109": 0.37, "N211": 0.07}}]}, "top": {"iao_charges": {"H254": 0.06, "H255": 0.0, "Si186": 1.16, "Si112": 0.35, "Si109": 0.68}, "localised orbitals over the valence edge of Si": [{"eV": 1.01, "spin": "both", "filling": 0.0, "largest_shares": {"Si109": 0.2, "H254": 0.05, "Si100": 0.04, "Si105": 0.04}}]}, "end": {"iao_charges": {"H254": -0.21, "H255": -0.16, "Si186": 1.3, "Si112": 0.7, "Si109": 0.56}, "localised orbitals over the valence edge of Si": [{"eV": 0.72, "spin": "both", "filling": 0.0, "largest_shares": {"Si112": 0.31, "H255": 0.07}}]}}, "ends_in_HSE06": {"start": [{"atom": "H254", "bonds_angstrom": {"H255": 0.745}}, {"atom": "H255", "bonds_angstrom": {"H254": 0.745}}, {"atom": "Si186", "bonds_angstrom": {"N239": 1.72, "N133": 1.731, "N229": 1.751}, "bond_angles_degrees": [95.9, 103.6, 129.0]}, {"atom": "Si112", "bonds_angstrom": {"N225": 1.771, "Si103": 2.346, "Si104": 2.486}, "bond_angles_degrees": [98.3, 105.6, 111.1]}, {"atom": "Si109", "bonds_angstrom": {"N211": 1.702, "Si100": 2.315, "Si105": 2.412}, "bond_angles_degrees": [107.7, 119.9, 131.4]}], "end": [{"atom": "H254", "bonds_angstrom": {"Si186": 1.508}}, {"atom": "H255", "bonds_angstrom": {"Si109": 1.54}}, {"atom": "Si186", "bonds_angstrom": {"H254": 1.508, "N239": 1.684, "N133": 1.721, "N229": 1.745}, "bond_angles_degrees": [98.1, 104.1, 106.8, 107.5, 108.5, 130.0]}, {"atom": "Si112", "bonds_angstrom": {"N225": 1.709, "Si103": 2.317, "Si104": 2.34}, "bond_angles_degrees": [113.8, 114.6, 123.0]}, {"atom": "Si109", "bonds_angstrom": {"H255": 1.54, "N211": 1.776, "Si100": 2.332, "Si105": 2.42}, "bond_angles_degrees": [97.3, 102.4, 106.3, 108.2, 113.1, 127.8]}]}, "near_atoms_in_HSE06_angstrom": {"start": {"H255": [1.06, -1.83, 1.34], "H254": [1.08, -2.54, 1.12], "Si109": [-0.93, 1.41, -0.81], "N211": [-1.49, 1.86, 0.73], "Si105": [1.29, 1.33, -1.75], "Si112": [-1.03, -2.44, -0.58], "N245": [1.19, 2.41, 1.24], "Si181": [-0.33, 2.2, 2.09], "Si104": [1.04, -2.29, -1.95], "N239": [-2.34, 0.15, 2.34], "Si186": [-2.18, -1.5, 1.91], "N224": [2.29, 0.02, 2.52], "N248": [3.45, -1.07, 0.25], "Si100": [-2.78, 1.25, -2.2], "Si174": [-3.07, 1.52, 1.52], "Si113": [3.13, -2.47, -0.8], "N229": [-1.28, -2.77, 2.71], "N225": [-0.77, -4.06, 0.1], "Si191": [3.6, -0.98, 2.03], "Si103": [-2.8, -2.44, -2.11], "N206": [0.37, -1.14, 4.16], "Si192": [2.08, -0.91, 3.97], "Si184": [-1.62, -4.13, 1.63], "N133": [-3.84, -1.92, 2.22], "Si168": [-3.1, 0.74, 3.79], "H142": [1.17, -4.02, 2.72], "Si171": [-0.16, -2.79, 4.09], "N242": [3.18, -2.13, 3.31], "N151": [3.21, -4.05, -0.02], "Si117": [-4.76, -1.98, -0.88], "H134": [-4.43, -1.14, 2.47], "N141": [1.18, -3.85, 3.73], "N238": [-3.29, -4.36, 1.27], "Si158": [-4.52, -3.11, 1.25], "Si110": [-0.52, -5.58, -0.79], "Si91": [-2.71, -4.37, -3.46], "H140": [-3.34, -2.72, 4.62]}, "top, those over 0.1 Å from the start": {"H255": [0.0, 0.0, 0.0], "H254": [-0.58, -0.53, 0.17], "N211": [-1.53, 1.97, 0.75], "Si112": [-1.03, -2.55, -0.61]}, "end, those over 0.1 Å from the start": {"H255": [-0.76, -0.47, -0.34], "H254": [-2.34, -1.78, 0.67], "Si109": [-0.9, 1.03, -0.66], "Si112": [-0.77, -2.76, -1.11], "Si104": [1.28, -2.4, -2.16], "N239": [-2.49, 0.12, 2.4], "Si186": [-2.46, -1.55, 2.16], "Si100": [-2.69, 1.24, -2.14], "Si113": [3.23, -2.51, -0.79], "N225": [-0.77, -4.06, 0.0], "N133": [-4.03, -2.07, 2.61], "Si117": [-4.68, -1.93, -0.78], "H134": [-4.63, -1.31, 2.94], "Si158": [-4.56, -3.1, 1.39], "Si110": [-0.47, -5.66, -0.84]}}, "run_times": ["r²SCAN relaxation in our DFT code (253 atoms): 48 s on 16 vCPUs (AMD EPYC).", "r²SCAN single point with a search for lower states in our DFT code, 4 runs (253 to 254 atoms): 81 to 459 s each on 16 vCPUs (AMD EPYC, AMD EPYC 9755, Intel Xeon).", "sketches of the reaction's routes from a model of springs: 4 s on 2 vCPUs (Intel Xeon).", "searches for saddles and their ends with a learned potential, and not DFT (254 atoms): 26 s on one shared H100.", "r²SCAN single point in our DFT code, 4 runs (254 atoms): 33 to 73 s each on 16 vCPUs (AMD EPYC, AMD EPYC 9755, Intel Xeon).", "r²SCAN relaxation of a reaction's end in our DFT code, 8 runs (254 atoms): 89 to 394 s each on 16 vCPUs (AMD EPYC, Intel Xeon, Intel Xeon 6975P-C).", "search of the reaction's routes with the learned potential PET-MAD (254 atoms): 1,085 s on 16 vCPUs (AMD EPYC).", "r²SCAN elastic band in our DFT code (254 atoms): 1,592 s on 16 vCPUs (Intel Xeon).", "HSE06 relaxation in our DFT code (253 atoms): 280 s on 16 vCPUs (AMD EPYC).", "HSE06 single point with a search for lower states in our DFT code (253 atoms): 389 s on 32 vCPUs (AMD EPYC).", "HSE06 relaxation of a reaction's end in our DFT code, 2 runs (254 atoms): 473 to 736 s each on 16 vCPUs (AMD EPYC 9755, Intel Xeon).", "HSE06 elastic band in our DFT code (254 atoms): 3,234 s on 32 vCPUs (Intel Xeon).", "HSE06 single point with a search for lower states in our DFT code, 3 runs (254 atoms): 31 to 38 s each on one H100.", "HISS single point with a search for lower states in our DFT code, 3 runs (254 atoms): 46 to 55 s each on one H100.", "HISS single point with a search for lower states in our DFT code (253 atoms): 376 s on 32 vCPUs (AMD EPYC).", "r²SCAN displacements of hydrogen in our DFT code, 3 runs (254 atoms): 205 to 989 s each on 16 vCPUs (AMD EPYC, AMD EPYC 9755, Intel Xeon)."]}